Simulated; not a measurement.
{"formula": "MnRhAl2", "space_group": "P4/mmm", "property": "magnetic moments under pressure", "method": {"name": "r²SCAN, from cells of slightly less and more volume with the shape and atoms relaxed, at 0 K", "program": "dft", "known_error": "In our tests of r²SCAN on three strongly magnetic metals, the net moment's fall with pressure was within 12% of the measured one in two of them, but three times too small in YFe₂, and in 29 crystals whose d ln m/d ln V was 1 or more, another meta-GGA found no magnetic order in half, and typically differed by a factor of two in the rest."}, "notes": ["The remaining notes are on the crystal's structure and ground state.", "r²SCAN can give a metal moments that are too large, or that the real one lacks, and can choose the wrong order."], "values": {"log_moment_slope_with_log_volume": 2.03, "hydrostatic_bulk_modulus_GPa": 127}, "structure": {"cell": {"a": 2.895, "c": 6.402}, "sites": [["Mn", "1a", 0, 0, 0], ["Rh", "1b", 0, 0, 0.5], ["Al", "2h", 0.5, 0.5, 0.2592]], "relaxed_in": "r²SCAN", "starting_structure": "a calculated one, made by putting other elements into a structure from the Materials Project or the Crystallography Open Database and relaxing it with the learned potential PET-OMat"}, "ground_state": {"method": "r²SCAN", "program": "dft", "energy_above_hull_meV_per_atom": 35, "magnetic_order": "ferromagnetic"}, "notes_on_the_results": {"notes": ["With 2% less and more volume (steps of 0.02 in ln V), and the shape and atoms relaxed, in the same magnetic order, the pressure changes by +2.68 and −2.41 GPa, which is a bulk modulus of 127 GPa. Each 1% of volume changes a by 0.27% and c by 0.46%.", "The integral of the spin density's size, which is 0.86 μB per atom, changes by −4.12% when squeezed and by +4.01% when stretched, so d ln m/d ln V is 2.03. The net moment changes by −0.080 and +0.080 μB per formula unit."]}, "run_times": {"this_property": ["r²SCAN relaxation in a fixed cell, 7 runs (4 atoms, 4,046 k-points, spin-polarised): from 6 s (1 step) to 22 s (3 steps) on 16 vCPUs, summing to 91 s."]}}